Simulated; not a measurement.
{"formula": "Hf8C4N3", "space_group": "C2/m", "property": "Bader charges", "method": {"name": "r²SCAN, with Bader's analysis of the density", "program": "our DFT code", "known_error": "In our tests on over 100 crystals, our DFT code's and VASP's mean charges of an element differed by 0.01 e in the median, and by about 0.3 e at most, in perchlorates, where our DFT code's match a calculation with all the electrons."}, "notes": ["Sites are numbered by element in the order of the structure's list, and are given only where an element's atoms differ by 0.05 e or more.", "A Bader charge is not an oxidation state: in a salt it's usually smaller, and in an alloy it also counts how the atoms share the space.", "Our own script averages the atoms' charges, and gives any maximum of the density on a bond between two like atoms of a non-metal or metalloid to those atoms.", "Electrons between the atoms, as in an electride, count as an atom's unless the density has a maximum there.", "The values leave out spin–orbit coupling."], "values": {"mean_charges_e": {"Hf": 1.85, "C": -2.22, "N": -1.97}, "charges_of_unlike_sites_e": {"Hf1": 1.75, "Hf2": 2.12, "Hf3": 1.74, "Hf4": 1.77, "C1": -2.17, "C2": -2.26, "C3": -2.22}, "mean_basin_volumes_Å3": {"Hf": 12.6, "C": 13.7, "N": 12.6}}, "structure": {"cell": {"a": 9.159, "b": 9.18, "c": 6.481, "beta": 134.86}, "sites": [["Hf", "4g", 0, 0.2443, 0], ["Hf", "4h", 0, 0.2523, 0.5], ["Hf", "4i", 0.2441, 0, 0.4874], ["Hf", "4i", 0.2455, 0, -0.0001], ["C", "2a", 0, 0, 0], ["C", "2d", 0, 0.5, 0.5], ["C", "4e", 0.25, 0.25, 0], ["N", "2c", 0, 0, 0.5], ["N", "4f", 0.25, 0.25, 0.5]], "relaxed_in": "r²SCAN", "starting_structure": "a calculated one from the Alexandria database"}, "ground_state": {"method": "r²SCAN", "program": "our DFT code", "energy_above_hull_meV_per_atom": 0, "magnetic_order": "none"}, "run_times": {"this_property": ["Our DFT code, r²SCAN single point with Bader charges (15 atoms, 8×8×8 k-mesh): 29 s on 16 vCPUs (AMD EPYC)."]}}